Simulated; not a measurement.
{"formula": "Ra2CdPoO6", "space_group": "Fm-3m", "property": "refractive index and optical absorption", "method": {"name": "r²SCAN with spin–orbit coupling, by independent particles, with the shift that would give HSE06's gap without the coupling, and without excitons, local fields or phonons", "program": "dft", "known_error": "In our tests it missed 15 measured gaps of compounds of Tl, Pb or Bi by 0.4 eV on average, mostly too low, and eight refractive indices were 4% too high."}, "notes": ["Each transition is smeared by 0.1 eV, which limits how well an onset is placed.", "The onsets share the error of HSE06's gap. In our tests on 31 oxides and halides of Zn, Cd, Ga, In, Ge, Sn or Sb, HSE06's gap was nearly always narrower than the measured one, by 0.55 eV on average.", "The remaining notes are on the crystal's structure and ground state.", "Nearly all the compounds of Po and Ra from which the hull is built are copies of like elements' compounds, so a missing competing phase is likelier than usual.", "Without spin–orbit coupling, the gap in r²SCAN of a compound of Pb, Bi or Po can be far wider than the real one, as it is in PbTe and Bi₂Te₃."], "caution": "Some of these results are doubtful; see the notes after them.", "structure": {"cell": {"a": 8.636}, "sites": [["Ra", "8c", 0.25, 0.25, 0.25], ["Cd", "4a", 0, 0, 0], ["Po", "4b", 0.5, 0.5, 0.5], ["O", "24e", 0.2625, 0, 0]], "relaxed_in": "r²SCAN", "starting_structure": "a guess, made by putting other elements into another crystal's structure, with its cell estimated from like compounds, by learned potentials and a fit to DFT's volumes"}, "values": {"refractive_index_at_long_wavelengths": 2.31, "electronic_permittivity": 5.35, "refractive_index_at_589_nm": 2.26, "abbe_number": null, "onset_of_direct_absorption_at_1_per_μm_eV": 1.12, "onset_above_band_gap_eV": 0.33, "onset_of_direct_absorption_at_10_per_μm_eV": 2.85, "direct_absorption_at_589_nm_per_μm": 7.3, "efficiency_of_an_ideal_solar_cell_0.5_μm_thick_by_direct_absorption_percent": 20.8}, "ground_state": {"method": "r²SCAN", "program": "dft", "energy_above_hull_meV_per_atom": 0, "magnetic_order": "none"}, "notes_on_the_results": {"notes": ["Every transition is moved up by 0.63 eV, which without the coupling would make the least direct gap 0.78 eV, as in HSE06. The coupling widens r²SCAN's least direct gap by 0.01 eV, to 0.15 eV, which the shift makes 0.79 eV. It widens r²SCAN's band gap by 0.01 eV, and the same change turns the 0.78 eV in HSE06 into 0.79 eV.", "Direct absorption that is under 1 per μm, but can still matter in a thick piece, begins at the least direct gap of 0.79 eV.", "Up to 8 eV, the mean ε₂, smoothed by 0.1 eV, has peaks of 2.1 at 3.5 eV and 4.3 at 6.3 eV.", "Light of 589 nm lies above the direct gap, so the index there is the real part of a complex one, which we haven't tested and which can change fast with the wavelength. The index doesn't rise from 656 nm to 486, where it is 2.30 and 2.23, so it has no Abbe number.", "Sunlight (AM1.5G) offers 55.2 mA/cm² above the band gap of 0.79 eV, of which a film 500 nm thick on a mirror, with no reflection at its front, absorbs 45.0. With only the radiative loss of a perfect absorber with that gap, a film's efficiency would be 20.8%. That is as uncertain as the absorption near the edge.", "Without the coupling, by the same functional and shift, absorption would reach 1 per μm at 1.20 eV, which is 0.42 eV above its band gap of 0.78 eV; at 589 nm the absorption would be 7.6 per μm and the index 2.26; a film's efficiency would be 19.2%.", "The shift exceeds the unshifted direct gap with the coupling, so the strength of the absorption near the edge is uncertain."]}, "run_times": {"this_property": ["HSE06 single point with band energies, 2 runs (10 atoms, 5×5×5 k-mesh): 40 s (bands at 2 k-points) and 46 s (bands at 3 k-points) on 16 vCPUs (Intel Xeon).", "r²SCAN+SOC single point with band energies (10 atoms, 5×5×5 k-mesh, with a search for the band edges over many further k-points): 51 s on 16 vCPUs (Intel Xeon).", "r²SCAN+SOC ground state and band symmetries (10 atoms, 4×4×4 k-mesh): 35 s on 16 vCPUs (Intel Xeon).", "r²SCAN+SOC single point with independent-particle optics (10 atoms, 6×6×6 k-mesh, 30×30×30 k-mesh for the optics, 88 empty bands): 17 min on 32 vCPUs (AMD EPYC).", "r²SCAN single point with independent-particle optics (10 atoms, 6×6×6 k-mesh, 30×30×30 k-mesh for the optics, 44 empty bands): 3.6 min on 16 vCPUs (Intel Xeon).", "r²SCAN single point with independent-particle optics (10 atoms, 6×6×6 k-mesh, 44 empty bands, k·p interpolation between the k-points): 49 s on 4 vCPUs (AMD EPYC).", "Together these used 11 vCPU-hours."]}}